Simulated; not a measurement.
{"formula": "CdSiSb2", "space_group": "I-42d", "property": "point defect", "of": {"defect": "Ni on Cd's site"}, "method": {"name": "r²SCAN+rVV10 supercell at one k-point, searched from several starting structures in PBEsol, corrected for its size, and set against HSE06's band edges", "program": "VASP 6.6.1, with our DFT code for the band edges and the permittivity, and pydefect 0.10.1 for the correction", "known_error": "Twenty-nine levels of Ti to Cu, nearly all in tetrahedral semiconductors, were 0.2 eV from measured ones on average, but both in gaps of over 3.5 eV were 0.8 too high; formation energies were 0.5 eV off for Schottky and Frenkel pairs, nearly all in halides, and a like calculation of neutral oxygen vacancies was 0.8 eV off."}, "notes": ["Charges from +4 to −2 were calculated, in a supercell of 48 atoms whose images lie 11.6 Å apart. There, at one mean-value k-point, away from Γ, VASP relaxed 31 defect structures with PBEsol, and then, with r²SCAN+rVV10, the best at each charge that the defect held. A relaxation stops, often at its first step in the second functional, once it is predicted to gain under 4 meV more in the first or 8 meV in the second, and that gain is counted. One that runs out of steps may have up to 50 meV left. The size correction (after Kumagai and Oba) uses a static permittivity of 16.0.", "The remaining notes are on the crystal's structure and ground state.", "Without spin–orbit coupling, a narrow gap in r²SCAN+rVV10 of a compound of Sb, Te, Hg or Tl can be too wide as well as too narrow.", "With spin–orbit coupling a gap in r²SCAN+rVV10 is usually too narrow, so it needn't be nearer the real one than the gap without."], "caution": "Some of these results are doubtful; see the notes after them.", "structure": {"cell": {"a": 6.318, "c": 11.984}, "sites": [["Cd", "4a", 0, 0, 0], ["Si", "4b", 0, 0, 0.5], ["Sb", "8d", 0.2788, 0.25, 0.125]], "relaxed_in": "r²SCAN+rVV10", "starting_structure": "a calculated one from the Alexandria database"}, "values": {"host_band_gap_eV": 0.94, "stable_charges": [0, -1, -2], "transition_levels": [{"charges": "0/-1", "above_valence_band_eV": 0.29, "below_conduction_band_eV": 0.65}, {"charges": "-1/-2", "above_valence_band_eV": 0.72, "below_conduction_band_eV": 0.22}], "formation_energy_with_fermi_level_at_valence_band_top_eV": {"+2": 2.63, "+1": 2.13, "0": 1.83, "-1": 2.12, "-2": 2.84}, "formation_energy_with_fermi_level_in_mid_gap_eV": 1.65, "growth_for_these_energies": {"favours_the_defect": "most", "chemical_potentials_from_elements_at_0_K_eV": {"Ni": -1.1, "Cd": -0.16}, "in_equilibrium_with": ["the phases into which the crystal would decompose, in its place", "elemental Sb", "elemental Si", "solid CdSb from the Materials Project", "solid NiSi₂ from the Materials Project"]}, "unpaired_electrons": {"0": 2, "-1": 1, "-2": 0}, "capture_of_a_carrier": {"charge_before": 0, "captures": "electron", "zero_phonon_line_eV": 0.64, "relaxation_energy_eV": 0.08, "mean_phonon_energy_meV": null, "huang_rhys_factor": null, "classical_barrier_to_nonradiative_capture_eV": null, "emission_peak_if_radiative_eV": 0.57, "emission_width_at_300_K_eV": 0.15}}, "ground_state": {"method": "r²SCAN+rVV10", "program": "our DFT code", "energy_above_hull_meV_per_atom": 79, "magnetic_order": "none"}, "notes_on_the_results": {"notes": ["Aligned by the mean electrostatic potential, HSE06's valence-band top lies 0.16 eV below r²SCAN+rVV10's, and its conduction-band bottom 0.14 eV above r²SCAN+rVV10's, whose gap is 0.64 eV with the supercell's settings. These values leave out spin–orbit coupling, which narrows the ground state's gap by 0.14 eV. Unless it is said below, a deep level stays put while those edges move, so its depth changes by that edge's shift.", "No positive state was found to be stable in the gap (though the crossing (+1/0) lies only 0.30 eV inside the valence band).", "At a charge of 0, with two unpaired electrons and 63% of the atoms' spin on one Ni, it has 4 Sb at 2.50 to 2.54 Å, where Cd had 4 Sb at 2.80 Å. At a charge of −1, with one unpaired electron and 78% of the atoms' spin on one Ni, it has 4 Sb at 2.50 Å, where Cd had 4 Sb at 2.80 Å. At a charge of −2, it has 4 Sb at 2.45 Å, where Cd had 4 Sb at 2.80 Å.", "These energies put the crystal 79 meV per atom above its competing phases of other formulas, so it is taken as level with them, which narrows the chemical potentials' range or fixes them.", "At a charge of 0 the defect can capture an electron from the conduction-band bottom, which frees 0.64 eV. The atoms then move, by 1.7 amu^½ Å in mass-weighted distance, and give 0.08 eV to phonons, so the emission peaks at 0.57 eV. They relax too little within the cell for the phonons' energy to be told from noise, but by a classical estimate the band is 0.15 eV wide at half its height at 300 K. As it came, that energy is 24 meV, for a Huang–Rhys factor of 3.2, which is only for information. The two states' parabolas cross 1.0 eV up, which is the classical barrier to capture without light. Any error in HSE06's gap passes into these energies. This isn't the light of a transition within Ni's own d or f shells, which wasn't calculated. With so little relaxation the barrier can't be told from noise either. In our tests in GaN, this method's emission peaks were 0.15 to 0.9 eV too low.", "Where Ni has a partly filled d or f shell, its levels are less sure, since r²SCAN misplaces such a shell. That near the conduction-band bottom, and at so high a charge, (−1/−2) may not lie in the gap at all, given the error of the correction for the cell's size.", "With the Fermi level at the valence-band top, the formation energy is 3.42 eV at a charge of +3. By these runs that charge is never stable, and in a larger cell the defect may not keep it.", "No growth is in equilibrium with so unstable a crystal. Its own atoms' chemical potentials are on average 0.08 eV higher than those that are used, and one element's may be many times that, which would shift the formation energies, but not the levels.", "At a charge of +2 and +1, where it isn't stable, the last carriers may be the band's own, which only so small a cell holds near the defect. An electron that might trap itself beside it wasn't sought. Only the nearest neighbours are listed, so longer bonds may be left out."]}, "run_times": {"this_property": ["Our DFT code, r²SCAN single point, 2 runs (8 atoms): 6 s (36 k-points) and 9 s (200 k-points) on 4 vCPUs (AMD EPYC).", "Our DFT code, r²SCAN single point with band energies, 2 runs (8 atoms, 5×5×5 k-mesh): 9 s (bands at 3 k-points) and 19 s (bands at 61 k-points) on 4 vCPUs (AMD EPYC).", "Our DFT code, HSE06 single point with band energies (8 atoms, 75 k-points, bands at 2 k-points): 62 s on 16 vCPUs (AMD EPYC).", "Our DFT code, r²SCAN single point with band energies (8 atoms, 75 k-points, bands at 4 k-points): 15 s on 4 vCPUs (Intel Xeon).", "Our DFT code, r²SCAN DFPT Γ-point phonons, permittivity and Born charges with their ground state (8 atoms, 200 k-points, further k-points of its own for the field's response): 1.9 min on 16 vCPUs (Intel Xeon).", "pydefect, finite-size charge corrections, 36 runs: 2 to 3 s each on 4 vCPUs (AMD EPYC), summing to 89 s.", "Its runs, timed or not, include those on the perfect crystal, and any on an element, but not those behind its hull of competing phases."]}}